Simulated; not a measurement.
{"formula": "PbFe3O(PO4)3", "space_group": "P2_1/m", "property": "band gap", "method": {"name": "HSE06, without phonons or spin–orbit coupling, but for the values that name the coupling", "program": "dft", "known_error": "In our tests on 44 magnetic insulators of 3d metals, HSE06 missed the measured gap, mostly an edge of absorption, by 0.7 eV on average, and was usually too wide."}, "notes": ["The least direct gap is taken within one spin.", "HSE06's band edges were sought on its k-mesh, at points where the ground state's bands lie at or near their edges, and where its own levels pointed to a narrower gap. So a place that symmetry doesn't fix is usually taken from those bands, and is only rough.", "Excitations within a partly filled d shell can absorb light far below this gap.", "That is with the moments along c, and is only an estimate, since a magnet's band edges may be other states in the two methods.", "Coordinates of k are in the reciprocal axes of the conventional cell.", "The remaining notes are on the crystal's structure and ground state.", "r²SCAN+U can choose the wrong magnetic order, or give one to a crystal that really has none."], "caution": "The crystal's structure or ground state is in some doubt; see the notes after the results.", "structure": {"cell": {"a": 7.615, "b": 6.385, "c": 10.411, "beta": 99.86}, "sites": [["Pb", "2e", 0.3359, 0.25, 0.7991], ["Fe", "2a", 0, 0, 0], ["Fe", "2e", 0.3466, 0.25, 0.1959], ["Fe", "2e", 0.7879, 0.25, 0.4414], ["P", "2e", 0.2161, 0.25, 0.4785], ["P", "2e", 0.6862, 0.25, 0.1152], ["P", "2e", 0.7458, 0.25, 0.7633], ["O", "2e", 0.0223, 0.25, 0.406], ["O", "2e", 0.122, 0.25, 0.0903], ["O", "2e", 0.3439, 0.25, 0.382], ["O", "2e", 0.4933, 0.25, 0.0416], ["O", "2e", 0.6535, 0.25, 0.2583], ["O", "2e", 0.7963, 0.25, 0.6286], ["O", "2e", 0.9205, 0.25, 0.8673], ["O", "4f", 0.2103, 0.5538, 0.9124], ["O", "4f", 0.2505, 0.0579, 0.5702], ["O", "4f", 0.3685, 0.5614, 0.2109]], "relaxed_in": "r²SCAN+U (U = 2.5 eV on Fe)", "starting_structure": "a calculated one from the Materials Project"}, "values": {"band_gap_eV": 3.15, "gap_type": "between opposite spins", "valence_top_at": "near k = (0, 0.42, 0)", "conduction_bottom_at": "zone-boundary point k = (0, 0, 0.5)", "least_direct_gap_eV": 3.3, "least_direct_gap_at": "zone-boundary point k = (0.5, 0, 0)", "band_gap_with_spin_orbit_eV": 3.13, "sizes_of_the_largest_moments_within_atomic_spheres_μB": {"Fe": 4.07, "O": 0.13}}, "ground_state": {"method": "r²SCAN+U", "program": "dft", "energy_above_hull_meV_per_atom": 0, "band_gap_eV": 2.29, "band_gap_with_spin_orbit_eV": 2.27, "magnetic_order": "ferrimagnetic", "kind_of_order_is_decided_in_this_method": false}, "notes_on_the_results": {"notes": ["The valence top is in the majority spin, and the conduction bottom in the other.", "The gap with spin–orbit coupling is HSE06's, less the 0.02 eV that the coupling takes from the gap in r²SCAN+U on this structure.", "The remaining notes are on the crystal's structure and ground state.", "The magnetic order is undecided, since the lowest states are too close to rank with confidence."]}, "run_times": {"this_property": ["HSE06 single point with band energies (40 atoms, 18 k-points, bands at 8 k-points, spin-polarised): 53 s on 32 vCPUs (AMD EPYC)."]}}